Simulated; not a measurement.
{"formula": "BaCrO4", "space_group": "Cmcm", "property": "relaxed structure and formation energy", "method": {"name": "r²SCAN", "program": "dft", "known_error": "On oxides and halides in our tests, it missed measured formation enthalpies by 0.07 eV per atom and volumes by 1% on average. Its competing phases and elements may have used any of our builds. Put on one zero, their energies agreed within 0.13 meV per atom in nine of ten, but about one magnetic run in fifty ended in another state."}, "notes": ["A learned potential took the relaxation's first steps, and DFT finished it. No distortion of lower symmetry was looked for, except any that an order of spins or orbitals brings, so the crystal may be unstable against one.", "The hull is built from a list of measured and predicted phases of these elements, in the same method. Most of those were relaxed by a learned potential and then loosely by DFT, which in a few left the potential's cell as it was.", "In our tests the cohesive energies of 22 transition metals missed by 0.4 eV per atom on average, and a compound carries its elements' errors in proportion.", "A label such as O1 counts that element's sites, in the structure's order.", "The formation energy is relative to bcc Ba, antiferromagnetic bcc Cr and O₂ molecules.", "In a chromate or an alkali metal's vanadate, the gap in r²SCAN can be too wide, as four were by 15 to 23% in our tests."], "values": {"formation_energy_eV_per_atom": -2.547, "energy_above_hull_meV_per_atom": 36, "cohesive_energy_eV_per_atom": 5.36, "band_gap_eV": 2.94, "gap_is_direct": true, "least_direct_gap_eV": 2.94, "density_g_per_cm3": 3.91, "volume_Å3_per_atom": 17.93, "magnetic_order": "none", "dimensions_of_bonding": 3, "is_polar": false, "nearest_neighbours_Å": {"Cr–O": 1.64, "Ba–O": 2.7}, "neighbours": {"Ba": "8 O at 2.70 to 2.82 Å", "Cr": "4 O at 1.64 Å [CrO₄ tetrahedron]", "O1": "1 Cr at 1.64 Å and 2 Ba at 2.70 and 2.79 Å", "O2": "1 Cr at 1.64 Å and 2 Ba at 2.76 and 2.82 Å"}, "shortest_distances_of_other_pairs_Å": {"Ba–Cr": 3.45}, "lowest_mixture_of_other_formulas": [{"formula": "Ba3Cr2O8", "space_group": "C2", "share_of_atoms": 0.542, "formation_energy_eV_per_atom": -2.729, "structure_is_from": "the Materials Project"}, {"formula": "BaCr2O7", "space_group": "C2/c", "share_of_atoms": 0.417, "formation_energy_eV_per_atom": -2.224, "structure_is_from": "the Materials Project"}, {"formula": "O2", "space_group": "C2/m", "share_of_atoms": 0.042, "formation_energy_eV_per_atom": -0.028, "structure_is_from": "the Materials Project"}], "energy_above_that_mixture_meV_per_atom": -141}, "measured": ["Measured on BaCrO4 (Pnma): band gap 2.63 eV (powder, UV-visible diffuse reflectance).", "Measured on BaCrO4 (Pnma): band gap 2.6 eV.", "Measured on BaCrO4 (Pnma): band gap 2.63 eV.", "Measured on BaCrO4 (orthorhombic, barite type, Pnma): density 4.498 g/cm³.", "Measured on BaCrO4 (Pnma): density 4.498 g/cm³ (293 K).", "Measured on BaCrO4 (orthorhombic, Pnma): density 4.5 g/cm³ (298 K).", "Measured on BaCrO4 (Pnma): formation enthalpy -1429 kJ/mol (298 K).", "Measured on BaCrO4 (Pnma): formation enthalpy -342.2 kcal/mol, or -2.473 eV/atom (298 K).", "Measured on BaCrO4 (Pnma): formation enthalpy -1446 kJ/mol (298 K).", "Measured on BaCrO4 (Pnma): volume 15.38 Å³/atom (diffraction)."], "structure": {"cell": {"a": 7.793, "b": 6.918, "c": 7.981}, "sites": [["Ba", "4c", 0, 0.1512, 0.25], ["Cr", "4c", 0, 0.6529, 0.25], ["O", "8f", 0, 0.2047, 0.5855], ["O", "8g", 0.1688, 0.5114, 0.25]], "relaxed_in": "r²SCAN", "before_relaxation": {"source": "a calculated one from the Alexandria database", "space_group": "Cmcm", "cell": {"a": 7.922, "b": 7.013, "c": 8.105}, "sites": [["Ba", "4c", 0, 0.1531, 0.25], ["Cr", "4c", 0, 0.6558, 0.25], ["O", "8f", 0, 0.2017, 0.5853], ["O", "8g", 0.1689, 0.5143, 0.25]]}}, "notes_on_the_results": {"notes": ["Through its 8 O, Ba shares edges with 2 Ba and 2 Cr, and corners with 4 Ba and 4 Cr. Through its 4 O, Cr shares edges with 2 Ba, and corners with 4 Ba.", "The crystal lies 36 meV per atom above another structure of this formula, one from the Materials Project in space group Pnma. That structure has a formation energy of −2.583 eV per atom and 15.4 Å³ per atom, and is listed with 24 atoms in its primitive cell. On its own mesh of k-points, that structure's gap is 3.2 eV in r²SCAN. The Materials Project or the COD lists a sample in that space group.", "No moments survive from a start with parallel spins.", "The band gap is direct, at the zone-boundary point k = (1, 0, 0). Here k is in the reciprocal axes of the conventional cell."]}, "run_times": {"relaxation_and_ground_state": ["The learned potential PET-OMat, first guess at the structure, which DFT may not use (12 atoms): 10 s on 4 vCPUs (AMD EPYC).", "r²SCAN single point, 2 runs (12 atoms): 12 s (48 k-points, spin-polarised) and 15 s (192 k-points) on 4 vCPUs (AMD EPYC).", "r²SCAN relaxation (12 atoms, 48 k-points, 6 steps): 14 s on 4 vCPUs (AMD EPYC).", "r²SCAN single point with band energies, 2 runs (12 atoms, 48 k-points): 11 s (bands at 5 k-points) and 18 s (bands at 55 k-points) on 4 vCPUs (AMD EPYC).", "Together these used 5.3 vCPU-minutes."]}}